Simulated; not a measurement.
{"formula": "AgIn5Se8", "space_group": "P-42m", "property": "point defect", "of": {"defect": "Sn on In's site", "site": ["In", "4m", 0, 0.5, 0.2453]}, "method": {"name": "r²SCAN+rVV10 supercell at one k-point, searched from several starting structures in PBEsol, corrected for its size, and set against HSE06's band edges", "program": "VASP 6.6.1, with our DFT code for the band edges and the permittivity, and pydefect 0.10.1 for the correction"}, "notes": ["Charges from +1 to −1 were calculated, in a supercell of 56 atoms whose images lie 11.6 Å apart. There, at one mean-value k-point, away from Γ, VASP relaxed twelve defect structures with PBEsol, and then, with r²SCAN+rVV10, the best at each charge that the defect held. A relaxation stops, often at its first step in the second functional, once it is predicted to gain under 4 meV more in the first or 8 meV in the second, and that gain is counted. One that runs out of steps may have up to 50 meV left. The size correction (after Kumagai and Oba) uses a static permittivity of 10.4 to 11.5 by axis. Of two sites it is on the one that is lowest at a charge of +1, by 0.32 eV in PBEsol. Its other charges were started only there, and on another site its levels may differ.", "Only the nearest neighbours are listed, so longer bonds may be left out.", "The remaining notes are on the crystal's structure and ground state.", "A real form can lie above another if it is made at high pressure or temperature. DFT can also misrank two forms, as r²SCAN puts rutile above anatase, and hcp Co above bcc.", "r²SCAN+rVV10 puts Cu's and Ag's filled d levels too high, so such a compound's gap is typically 0.6 to 1.1 eV too narrow, and can close."], "caution": "Some of these results are doubtful; see the notes after them.", "structure": {"cell": {"a": 5.799, "c": 11.761}, "sites": [["Ag", "1a", 0, 0, 0], ["In", "1b", 0.5, 0.5, 0.5], ["In", "4m", 0, 0.5, 0.2453], ["Se", "4n", 0.225, 0.225, 0.3883], ["Se", "4n", 0.2754, 0.2754, 0.8836]], "relaxed_in": "r²SCAN+rVV10", "starting_structure": "a measured one from the Crystallography Open Database"}, "values": {"host_band_gap_eV": 1.18, "stable_charges": [1, 0], "transition_levels": [{"charges": "+1/0", "above_valence_band_eV": 1.14, "below_conduction_band_eV": 0.04}], "formation_energy_with_fermi_level_at_valence_band_top_eV": {"+1": -0.29, "0": 0.85, "-1": 2.07}, "formation_energy_with_fermi_level_in_mid_gap_eV": 0.3, "growth_for_these_energies": {"favours_the_defect": "most", "chemical_potentials_from_elements_at_0_K_eV": {"Sn": -0.58, "In": -1.12}, "in_equilibrium_with": ["solid In₂Se₃ (structure by analogy)", "solid SnSe₂ from the Materials Project", "solid SnSe from the Materials Project"]}, "unpaired_electrons": {"+1": 0, "0": 1}}, "ground_state": {"method": "r²SCAN+rVV10", "program": "our DFT code", "energy_above_hull_meV_per_atom": 6, "magnetic_order": "none"}, "notes_on_the_results": {"notes": ["Aligned by the mean electrostatic potential, HSE06's valence-band top lies 0.36 eV below r²SCAN+rVV10's, and its conduction-band bottom 0.19 eV above r²SCAN+rVV10's, whose gap is 0.63 eV with the supercell's settings. Unless it is said below, a deep level stays put while those edges move, so its depth changes by that edge's shift.", "No negative state was found to be stable in the gap (though the crossing (0/−1) lies only 0.04 eV inside the conduction band).", "At a charge of +1, it has 4 Se at 2.52 to 2.61 Å, where In had 4 Se at 2.56 to 2.66 Å. At a charge of 0, with one unpaired electron and 81% of the atoms' spin on one Sn and four Se, it has 4 Se at 2.63 to 2.78 Å, where In had 4 Se at 2.56 to 2.66 Å.", "These energies put the crystal 2 meV per atom above its competing phases of other formulas, which is within the functional's error, so it is taken as level with them, which narrows the chemical potentials' range or fixes them.", "Not every starting structure settled in the search for a distortion that traps an electron at a charge of +1, so a lower state at a charge of 0 may have been missed.", "With the Fermi level less than 0.29 eV above the valence-band top its energy is below zero, so it would form until it had pushed the Fermi level back.", "The remaining notes are on the crystal's structure and ground state.", "The crystal lies 6 meV per atom above another structure of this formula, one built by analogy with a form of AgIn₅S₈, in space group F-43m."], "on_the_method": {"known_error": "Twenty donors' levels were 0.15 eV from measured ones on average, but the seven deeper than 0.1 eV were 0.4 off and the worst 1.4; formation energies were 0.5 eV off for Schottky and Frenkel pairs, nearly all in halides, and a like calculation of neutral oxygen vacancies was 0.8 eV off."}}, "run_times": {"this_property": ["Our DFT code, r²SCAN single point, 2 runs (14 atoms): 17 s (32 k-points) and 29 s (100 k-points) on 4 vCPUs (AMD EPYC).", "Our DFT code, r²SCAN single point with band energies (14 atoms, 64 k-points, bands at 59 k-points): 21 s on 16 vCPUs (AMD EPYC).", "Our DFT code, r²SCAN single point with band energies (14 atoms, 64 k-points, bands at 14 k-points): 31 s on 4 vCPUs (AMD EPYC).", "Our DFT code, HSE06 single point with band energies (14 atoms, 75 k-points, bands at 2 k-points): 4.1 min on 16 vCPUs (AMD EPYC).", "Our DFT code, r²SCAN single point with band energies (14 atoms, 75 k-points, bands at 4 k-points): 15 s on 4 vCPUs (AMD EPYC).", "Our DFT code, r²SCAN DFPT Γ-point phonons, permittivity and Born charges with their ground state (14 atoms, 100 k-points, 405-point k-mesh for the density and further k-points of its own for the field's response): 4.1 min on 16 vCPUs (AMD EPYC).", "pydefect, finite-size charge corrections, 11 runs: 2 to 3 s each on 4 vCPUs (AMD EPYC), summing to 25 s.", "Its runs, timed or not, include those on the perfect crystal, and any on an element, but not those behind its hull of competing phases."]}}